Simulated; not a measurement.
{"formula": "LiBiBO3", "space_group": "P-1", "property": "Bader charges", "method": {"name": "r²SCAN, with Bader's analysis of the density", "program": "our DFT code", "known_error": "In our tests on over 100 crystals, our DFT code's and VASP's mean charges of an element differed by 0.01 e in the median, and by about 0.3 e at most, in perchlorates, where our DFT code's match a calculation with all the electrons."}, "notes": ["A Bader charge is not an oxidation state: in a salt it's usually smaller, and in an alloy it also counts how the atoms share the space.", "Our own script averages the atoms' charges, and gives any maximum of the density on a bond between two like atoms of a non-metal or metalloid to those atoms.", "The values leave out spin–orbit coupling.", "The remaining notes are on the crystal's structure and ground state.", "The gap in r²SCAN is typically 20 to 30% too narrow, by our tests.", "With spin–orbit coupling a gap in r²SCAN is usually too narrow, so it needn't be nearer the real one than the gap without."], "structure": {"cell": {"a": 5.141, "b": 5.538, "c": 6.603, "alpha": 79.69, "beta": 80.39, "gamma": 62.53}, "sites": [["Li", "2i", 0.2295, 0.4106, 0.3598], ["Bi", "2i", 0.0592, 0.9636, 0.7681], ["B", "2i", 0.4601, 0.1916, 0.7268], ["O", "2i", 0.1699, 0.3242, 0.6814], ["O", "2i", 0.3746, 0.6722, 0.2756], ["O", "2i", 0.4098, 0.0886, 0.2333]], "relaxed_in": "r²SCAN", "starting_structure": "a calculated one from the Alexandria database"}, "values": {"mean_charges_e": {"Li": 0.9, "Bi": 1.3, "B": 2.4, "O": -1.54}, "mean_basin_volumes_Å3": {"Li": 3.0, "Bi": 25.9, "B": 1.6, "O": 16.9}}, "ground_state": {"method": "r²SCAN", "program": "our DFT code", "energy_above_hull_meV_per_atom": 84, "magnetic_order": "none"}, "run_times": {"this_property": ["Our DFT code, r²SCAN single point with Bader charges (12 atoms, 280 k-points): 7 s on 16 vCPUs (AMD EPYC)."]}}